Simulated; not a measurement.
{"formula": "Ag2P2O5F2", "space_group": "C2/c", "property": "refractive index and optical absorption", "method": {"name": "r²SCAN+rVV10 by independent particles, moved to HSE06's gap, without excitons, local fields, phonons or spin–orbit coupling", "program": "dft", "known_error": "In our tests on 54 crystals with direct gaps over 1.2 eV, it missed the refractive index measured below the gap by 3% on average, while Abbe numbers were about a quarter too high, and absorption near the edge was often only half the measured."}, "notes": ["The onsets share the error of HSE06's gap. In our tests on 80 compounds of Cu or Ag, HSE06 missed the measured gap by 0.35 eV on average, and was usually too narrow.", "The remaining notes are on the crystal's structure and ground state.", "r²SCAN+rVV10 puts Cu's and Ag's filled d levels too high, so such a compound's gap is typically 0.8 to 1.5 eV too narrow, and can close."], "structure": {"cell": {"a": 11.863, "b": 7.425, "c": 6.522, "beta": 90.94}, "sites": [["Ag", "8f", 0.1389, 0.1289, 0.3741], ["P", "8f", 0.1043, 0.2924, 0.8688], ["O", "4e", 0, 0.6158, 0.25], ["O", "8f", 0.0628, 0.177, 0.0388], ["O", "8f", 0.1864, 0.2136, 0.7233], ["F", "8f", 0.1559, 0.4684, 0.9595]], "relaxed_in": "r²SCAN+rVV10", "starting_structure": "a guess, made by putting other elements into another crystal's structure, and relaxing or resizing it with learned potentials"}, "values": {"refractive_index_at_long_wavelengths": 1.67, "electronic_permittivity": 2.77, "refractive_index_at_589_nm": 1.68, "refractive_index_at_589_nm_by_polarisation": {"along b": 1.66, "at 38° from a": 1.66, "at 37° from c": 1.72}, "birefringence_at_long_wavelengths": 0.051, "birefringence_at_589_nm": 0.056, "abbe_number": 60, "onset_of_direct_absorption_at_1_per_μm_eV": 4.82, "onset_above_band_gap_eV": 0.88, "onset_of_direct_absorption_at_10_per_μm_eV": 7.38, "direct_absorption_at_589_nm_per_μm": 0, "efficiency_of_an_ideal_solar_cell_0.5_μm_thick_by_direct_absorption_percent": 0.0}, "ground_state": {"method": "r²SCAN+rVV10", "program": "dft", "energy_above_hull_meV_per_atom": 2, "magnetic_order": "none"}, "notes_on_the_results": {"notes": ["Every transition is moved up by 1.47 eV, which makes the least direct gap 3.94 eV, as in HSE06. That is also its band gap.", "The transition across r²SCAN+rVV10's least direct gap, at Γ, is forbidden or nearly so: its Kane energy 2|p|²/m is under 0.01 eV. No transition at that point up to 3.0 eV higher has a mean Kane energy of 1 eV.", "Direct absorption that is under 1 per μm, but can still matter in a thick piece, begins at the least direct gap of 3.94 eV.", "Some polarisation reaches 1 per μm at 4.57 eV, and at 5.02 eV all of them do, a spread of 0.45 eV. The first polarisation lies at 29° from a and the last at 34° from c, 86° apart."]}, "run_times": {"this_property": ["HSE06 single point with band energies (22 atoms, 36 k-points, bands at 3 k-points): 40 s on 16 vCPUs (AMD EPYC).", "r²SCAN+rVV10 single point with independent-particle optics, 2 runs (22 atoms, 72 k-points): 12 s (1 k-point for the optics, 31 empty bands) and 2.9 min (64 empty bands) on 16 vCPUs (AMD EPYC).", "Together these used 59 vCPU-minutes."]}}